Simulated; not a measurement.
{"property": "hyperfine couplings of a paramagnetic defect, as ESR and ENDOR would see them", "host": "rock-salt MgO", "formula": "MgO", "defect": "Ga on a site of Mg next to Li on a site of Mg", "symbol": "Ga_Mg–Li_Mg", "charge": -1, "spin_S": "1/2", "method": "Every coupling is calculated by DFT, and not measured, in the plane-wave PAW program VASP 6.6.1 (a patched build), with the tensors as in Szász, Hornos, Marsman and Gali (Phys. Rev. B 88, 075202). Each is under its method's name: the screened hybrid HSE06; DD-PBE0, an unscreened hybrid with a share of 1/ε∞ = 0.333 of exact exchange (with ε∞ from r²SCAN in our DFT code); the meta-GGA r²SCAN; or the GGA PBEsol. With less exact exchange a trapped carrier tends to spread further. The cell has 160 sites, on r²SCAN's lattice from our DFT code, with the Γ point alone, a cutoff of 435 eV and the PAW files Ga_d_GW, Li_sv_GW, Mg_pv and O. The starting structure and the spin came from an earlier search over sites, shapes and spins, in r²SCAN and HSE06 in our DFT code. HSE06 relaxed it at that spin, aiming at forces under 0.05 eV/Å. Each method was then made self-consistent at that one structure and spin, from HSE06's orbitals. The contact term includes VASP's perturbative term for the core's polarisation at O, which VASP finds with a GGA's potential in every method. It leaves out the frozen core's polarisation at Ga and Mg. The calculation is scalar-relativistic, with no spin–orbit coupling, and so has no g shift and no orbital term. It has no vibrations either. Nuclear spins, moments and abundances are from EasySpin's table, after Stone (IAEA INDC(NDS)-0658 and 0650).", "lab_check": "For nuclei other than transition-metal guests' own, the method passed its check against 73 measured couplings of 45 centres: HSE06's median error in a coupling's size was 7%, with 65 within 30%. DD-PBE0's was 7%, r²SCAN's 10% and PBEsol's 19%. HSE06's median error in 16 measured quadrupole couplings' sizes was 8%, and 58 of 71 centres had the point group of their source's model. Signs weren't checked, and many of the measured values were read from abstracts or from others' tables. Another 8 measured centres have no finished calculation.", "known_error": "In tests in HSE06 on a few centres, the largest coupling of the atom with the most spin changed by up to 7% in a cell twice as large (5 centres, in SiC, AlN, Si₃N₄ and HfO₂), by up to 3% with a higher cutoff and finer grids (9 centres), and by under 1% when relaxed further (10). In the first two of those tests, weaker couplings changed by up to 11% and 6%. All of those were at the Γ point. For five more centres in smaller cells of InGaZnO₄, In₂O₃ and ZnO, three of them at a mean-value point, the higher cutoff and finer grids changed none by over 4%. In narrower gaps the spin reaches further, and the errors are larger: for Se⁺ in Si, in PBEsol, 512 sites on a mesh changed the nearest Si's coupling by about 20%, and a weaker one by over a factor of two. Each PAW file was tested on a few small radicals or free ions, against all-electron X2C in PySCF in the same functional, with the coupling's operator by our own code. Each isotope below has VASP's error in a for the worst test with s-like spin, and for the worst with pure p or d spin, whose a comes from polarisation alone, where there was such a test. Those errors are percentages of the all-electron HSE06 value, and a positive one lies on the side away from zero. With p or d spin, much of r²SCAN's and PBEsol's difference from HSE06 in a is this error in the core's treatment, so b and the atoms' spins compare the functionals more fairly. The field gradients weren't tested in that way. Quadrupole couplings of B, Zn, Ga, Ge and In may be somewhat off. Searching 61 defects again, with three times the random moves, found a lower state at 7 of their 183 stable charges (4%).", "definitions": "Couplings are for H = S·A·I, with the state's whole spin S, and include the sign of the isotope's magnetic moment. The isotropic part a is the contact term. The axial part b is half of the dipolar principal value of largest size, so an axial tensor has a + 2b along its axis and a − b across it. At g = 2, 28.0 MHz splits a line by 1 mT. Vzz is the electric field gradient's principal value of largest size, and η is |Vxx − Vyy|/|Vzz|. In the methods other than HSE06, b and Vzz are from the principal values whose axes lie nearest to HSE06's. An atom's spin is the net spin, in electrons, of all the space that is nearer to it than to any other atom, so a vacancy's is shared among its neighbours. The parts by angular momentum are those within its PAW sphere, which misses much of a diffuse orbital and can take in some of a neighbour's. Places are in Å from the defect's middle. They and the axes are in the Cartesian frame of the primitive cell below. A small v is a vacancy.", "notes": ["In the search this charge was never the lowest, at any Fermi level in the gap, so it would be seen only out of equilibrium, as after light or irradiation.", "The quadrupole coupling of Li may be somewhat too large. "], "structure_in_HSE06": {"in_words": "One Ga lies on a 6-fold site of Mg, with 6 O at 2.03 to 2.34 Å. One Li lies on a 6-fold site of Mg, with 6 O at 2.10 to 2.21 Å. Those two atoms are 2.90 Å apart.", "atoms_as_element_x_y_z_spin": ["Ga -1.02 0.00 1.02 0.40", "Li 1.02 0.00 -1.02 0.00", "O -1.18 0.00 -1.00 0.07", "O 1.00 0.00 1.18 0.07", "O 0.97 0.00 -3.12 0.00", "O 3.12 0.00 -0.97 0.00", "O 0.97 2.16 -0.97 0.00", "O 0.97 -2.16 -0.97 0.00", "O -1.12 -2.18 1.12 0.08", "O -1.12 2.18 1.12 0.08", "O -3.36 0.00 1.12 0.08", "O -1.12 0.00 3.36 0.08", "Mg 3.04 0.00 -3.04 0.00", "Mg 3.04 2.07 -0.97 0.00", "Mg 0.97 2.08 -3.04 0.00", "Mg 3.04 -2.07 -0.97 0.00", "Mg 0.97 -2.08 -3.04 0.00", "Mg 0.98 -2.10 1.10 0.00", "Mg -1.10 -2.10 -0.98 0.00", "Mg -1.10 2.10 -0.98 0.00", "Mg 0.98 2.10 1.10 0.00"]}, "spin_on_all_atoms_by_element": {"HSE06": {"Ga": 0.4, "Li": 0.0, "Mg": 0.09, "O": 0.51}, "DD-PBE0": {"Ga": 0.41, "Li": 0.0, "Mg": 0.08, "O": 0.51}, "r²SCAN": {"Ga": 0.39, "Li": 0.0, "Mg": 0.1, "O": 0.51}, "PBEsol": {"Ga": 0.32, "Li": 0.0, "Mg": 0.16, "O": 0.52}}, "isotopes": {"⁶⁹Ga": {"I": "3/2", "γ/2π_MHz/T": 10.248, "Q_barn": 0.171, "natural_abundance_percent": 60.108, "tests_on_radicals": {"with s-like spin": {"all_electron_a_in_HSE06_MHz": 1783, "VASP's_error_percent": {"HSE06": -1, "r²SCAN": -3, "PBEsol": 0}}, "with pure p spin": {"all_electron_a_in_HSE06_MHz": -310, "VASP's_error_percent": {"HSE06": 22, "r²SCAN": 31, "PBEsol": 5}}, "VASP's_error_in_b_in_HSE06_percent": -2}}, "⁷Li": {"I": "3/2", "γ/2π_MHz/T": 16.548, "Q_barn": -0.04, "natural_abundance_percent": 92.41, "tests_on_radicals": {"with s-like spin": {"all_electron_a_in_HSE06_MHz": 385, "VASP's_error_percent": {"HSE06": -5, "r²SCAN": -7, "PBEsol": -4}}}}, "¹⁷O": {"I": "5/2", "γ/2π_MHz/T": -5.774, "Q_barn": -0.0256, "natural_abundance_percent": 0.038, "tests_on_radicals": {"with s-like spin": {"all_electron_a_in_HSE06_MHz": -275, "VASP's_error_percent": {"HSE06": 3, "r²SCAN": 15, "PBEsol": 6}}, "with pure p spin": {"all_electron_a_in_HSE06_MHz": -58.8, "VASP's_error_percent": {"HSE06": 5, "r²SCAN": 69, "PBEsol": 19}}, "VASP's_error_in_b_in_HSE06_percent": 2}}, "²⁵Mg": {"I": "5/2", "γ/2π_MHz/T": -2.608, "Q_barn": 0.199, "natural_abundance_percent": 10.0, "tests_on_radicals": {"with s-like spin": {"all_electron_a_in_HSE06_MHz": -177, "VASP's_error_percent": {"HSE06": 0, "r²SCAN": -6, "PBEsol": 0}}, "VASP's_error_in_b_in_HSE06_percent": 1}}}, "about_the_shells": "No symmetry was imposed on the runs. The approximate point group has those of the crystal's operations that keep the nearby atoms within 0.07 Å (0.2 Å in a flexible network, if its bonds match), and the main spins and their couplings within 15%, in HSE06 or on a mesh if one was run. Spins and tensors are averaged over it, since the supercell and its k-point often have less symmetry than the defect. Where they split like nuclei by more than that, the group found is too low. A shell is the nuclei of one element that lie about as far from the defect's middle and whose principal values match within about 5% of the largest, by symmetry or by chance. Its values are their mean, and its place, neighbours and axis are those of one of them. Only the defect's own atoms, those with the most spin and the most strongly coupled are given, and none that lies nearly as close to the defect's image in the next cell. The values are for one frozen structure, whose spin can be gathered on fewer atoms than ESR finds. A real centre that hops or tunnels between like distortions shows their average, and one on another of the host's sites may differ.", "approximate_point_group": "C2v", "shells": [{"nucleus": "⁶⁹Ga", "count": 1, "role": "the defect's own and the one with the most spin in HSE06", "place_Å": "-1.02 0.00 1.02", "neighbours": "4 O at 2.03 to 2.19 Å", "spin_on_each_atom": {"HSE06": 0.398, "DD-PBE0": 0.413, "r²SCAN": 0.391, "PBEsol": 0.319}, "spin_in_its_sphere_in_HSE06": {"s": 0.372, "p": 0.028, "d": -0.003}, "isotropic_a_MHz": {"HSE06": 7776, "DD-PBE0": 8155, "r²SCAN": 7632, "PBEsol": 6219}, "axial_b_MHz": {"HSE06": 13.9, "DD-PBE0": 15.2, "r²SCAN": 13.9, "PBEsol": 9.62}, "principal_values_in_HSE06_MHz": [7803, 7762, 7762], "quadrupole_coupling_eQVzz/h_MHz": {"HSE06": 9.35, "DD-PBE0": 9.87, "r²SCAN": 9.2, "PBEsol": 7.81}, "η_in_HSE06": 0.02}, {"nucleus": "⁷Li", "count": 1, "role": "the defect's own", "place_Å": "1.02 0.00 -1.02", "from_the_nearest_atom_with_the_most_spin_Å": 2.9, "neighbours": "6 O at 2.10 to 2.21 Å", "spin_on_each_atom": {"HSE06": 0.001, "DD-PBE0": 0.0, "r²SCAN": 0.001, "PBEsol": 0.001}, "isotropic_a_MHz": {"HSE06": 0.85, "DD-PBE0": 0.66, "PBEsol": 1.6}, "axial_b_MHz": {"HSE06": 0.54, "DD-PBE0": 0.55, "r²SCAN": 0.53, "PBEsol": 0.46}, "principal_values_in_HSE06_MHz": [1.93, 0.56, 0.07], "axis_of_b_in_HSE06": "0.71 0.00 -0.71", "quadrupole_coupling_eQVzz/h_MHz": {"HSE06": -0.04, "DD-PBE0": -0.04, "r²SCAN": -0.03, "PBEsol": -0.04}}, {"nucleus": "¹⁷O", "count": 2, "place_Å": "-1.12 0.00 3.36", "from_the_nearest_atom_with_the_most_spin_Å": 2.34, "neighbours": "5 Mg at 2.02 to 2.10 Å", "spin_on_each_atom": {"HSE06": 0.083, "DD-PBE0": 0.086, "r²SCAN": 0.082, "PBEsol": 0.075}, "spin_in_its_sphere_in_HSE06": {"s": 0.014, "p": 0.053}, "isotropic_a_MHz": {"HSE06": -125, "DD-PBE0": -130, "r²SCAN": -125, "PBEsol": -108}, "core's_part_of_a_in_HSE06_MHz": 7.16, "axial_b_MHz": {"HSE06": -11.4, "DD-PBE0": -11.9, "r²SCAN": -11.2, "PBEsol": -9.62}, "principal_values_in_HSE06_MHz": [-148, -114, -114], "axis_of_b_in_HSE06": "0.04 0.00 1.00", "quadrupole_coupling_eQVzz/h_MHz": {"HSE06": -0.23, "DD-PBE0": -0.13, "r²SCAN": -0.34, "PBEsol": -0.67}, "η_in_HSE06": 0.48}, {"nucleus": "¹⁷O", "count": 2, "place_Å": "-1.12 -2.18 1.12", "from_the_nearest_atom_with_the_most_spin_Å": 2.18, "neighbours": "5 Mg at 2.05 to 2.12 Å and 1 Ga at 2.18 Å", "spin_on_each_atom": {"HSE06": 0.075, "DD-PBE0": 0.077, "r²SCAN": 0.074, "PBEsol": 0.069}, "spin_in_its_sphere_in_HSE06": {"s": 0.013, "p": 0.049}, "isotropic_a_MHz": {"HSE06": -121, "DD-PBE0": -124, "r²SCAN": -121, "PBEsol": -109}, "core's_part_of_a_in_HSE06_MHz": 6.55, "axial_b_MHz": {"HSE06": -10.6, "DD-PBE0": -11.1, "r²SCAN": -10.4, "PBEsol": -9.08}, "principal_values_in_HSE06_MHz": [-143, -111, -111], "axis_of_b_in_HSE06": "-0.04 1.00 0.04", "quadrupole_coupling_eQVzz/h_MHz": {"HSE06": -1.08, "DD-PBE0": -1.01, "r²SCAN": -1.17, "PBEsol": -1.41}, "η_in_HSE06": 0.01}, {"nucleus": "¹⁷O", "count": 2, "place_Å": "1.00 0.00 1.18", "from_the_nearest_atom_with_the_most_spin_Å": 2.03, "neighbours": "1 Ga at 2.03 Å, 4 Mg at 2.07 to 2.10 Å and 1 Li at 2.21 Å", "spin_on_each_atom": {"HSE06": 0.066, "DD-PBE0": 0.067, "r²SCAN": 0.065, "PBEsol": 0.063}, "spin_in_its_sphere_in_HSE06": {"s": 0.011, "p": 0.046}, "isotropic_a_MHz": {"HSE06": -106, "DD-PBE0": -107, "r²SCAN": -105, "PBEsol": -98.5}, "core's_part_of_a_in_HSE06_MHz": 6.25, "axial_b_MHz": {"HSE06": -10.1, "DD-PBE0": -10.4, "r²SCAN": -9.72, "PBEsol": -8.76}, "principal_values_in_HSE06_MHz": [-126, -95.7, -95.7], "axis_of_b_in_HSE06": "1.00 0.00 -0.01", "quadrupole_coupling_eQVzz/h_MHz": {"HSE06": -2.18, "DD-PBE0": -2.12, "r²SCAN": -2.22, "PBEsol": -2.42}, "η_in_HSE06": 0.45}, {"nucleus": "²⁵Mg", "count": 2, "place_Å": "-1.13 0.00 5.38", "from_the_nearest_atom_with_the_most_spin_Å": 4.36, "neighbours": "6 O at 2.02 to 2.11 Å", "spin_on_each_atom": {"HSE06": 0.009, "DD-PBE0": 0.009, "r²SCAN": 0.009, "PBEsol": 0.01}, "spin_in_its_sphere_in_HSE06": {"s": 0.003, "p": 0.002, "d": 0.001}, "isotropic_a_MHz": {"HSE06": -7.62, "DD-PBE0": -7.06, "r²SCAN": -7.8, "PBEsol": -9.32}, "axial_b_MHz": {"HSE06": -0.34, "DD-PBE0": -0.35, "r²SCAN": -0.34, "PBEsol": -0.28}, "principal_values_in_HSE06_MHz": [-8.3, -7.28, -7.28], "axis_of_b_in_HSE06": "-0.01 0.00 1.00", "quadrupole_coupling_eQVzz/h_MHz": {"HSE06": -5.15, "DD-PBE0": -5.25, "r²SCAN": -5.08, "PBEsol": -4.34}, "η_in_HSE06": 0.0}, {"nucleus": "²⁵Mg", "count": 2, "place_Å": "-1.13 -4.23 1.13", "from_the_nearest_atom_with_the_most_spin_Å": 4.23, "neighbours": "6 O at 2.05 to 2.11 Å", "spin_on_each_atom": {"HSE06": 0.009, "DD-PBE0": 0.009, "r²SCAN": 0.009, "PBEsol": 0.01}, "spin_in_its_sphere_in_HSE06": {"s": 0.003, "p": 0.002, "d": 0.001}, "isotropic_a_MHz": {"HSE06": -6.91, "DD-PBE0": -6.32, "r²SCAN": -7.05, "PBEsol": -8.71}, "axial_b_MHz": {"HSE06": -0.32, "DD-PBE0": -0.33, "r²SCAN": -0.33, "PBEsol": -0.27}, "principal_values_in_HSE06_MHz": [-7.55, -6.58, -6.58], "axis_of_b_in_HSE06": "0.01 1.00 -0.01", "quadrupole_coupling_eQVzz/h_MHz": {"HSE06": -2.15, "DD-PBE0": -2.22, "r²SCAN": -2.13, "PBEsol": -1.56}, "η_in_HSE06": 0.08}, {"nucleus": "²⁵Mg", "count": 2, "place_Å": "3.07 0.00 1.10", "from_the_nearest_atom_with_the_most_spin_Å": 4.09, "neighbours": "6 O at 2.07 to 2.14 Å", "spin_on_each_atom": {"HSE06": 0.009, "DD-PBE0": 0.008, "r²SCAN": 0.009, "PBEsol": 0.01}, "spin_in_its_sphere_in_HSE06": {"s": 0.003, "p": 0.001, "d": 0.001}, "isotropic_a_MHz": {"HSE06": -6.48, "DD-PBE0": -5.87, "r²SCAN": -6.62, "PBEsol": -8.44}, "axial_b_MHz": {"HSE06": -0.29, "DD-PBE0": -0.29, "r²SCAN": -0.3, "PBEsol": -0.25}, "principal_values_in_HSE06_MHz": [-7.07, -6.19, -6.19], "axis_of_b_in_HSE06": "1.00 0.00 -0.06", "quadrupole_coupling_eQVzz/h_MHz": {"HSE06": -0.93, "DD-PBE0": -0.94, "r²SCAN": -0.94, "PBEsol": -0.87}}], "agreement_between_methods": {"about": "Each is against HSE06. The overlap is 1 − Σ|s − s′|/Σ(|s| + |s′|) over all atoms, and is 1 where their spins are the same. The counts and the mean are over the shells above that have a principal value of 5 MHz or more in HSE06, and the mean is of the changes' sizes, in the principal value whose axis lies nearest to that of HSE06's largest.", "DD-PBE0": {"overlap_of_the_atoms'_spins": 0.98, "shells_with_the_same_sign_of_a": "7 of 7", "same_strongest_shell": true, "mean_change_in_the_largest_principal_value_percent": 5}, "r²SCAN": {"overlap_of_the_atoms'_spins": 0.98, "shells_with_the_same_sign_of_a": "7 of 7", "same_strongest_shell": true, "mean_change_in_the_largest_principal_value_percent": 2}, "PBEsol": {"overlap_of_the_atoms'_spins": 0.89, "shells_with_the_same_sign_of_a": "7 of 7", "same_strongest_shell": true, "mean_change_in_the_largest_principal_value_percent": 17}}, "host_crystal": {"space_group": "Fm-3m", "primitive_cell_Å": ["2.1019 -2.1019 0.0000", "-2.1019 0.0000 -2.1019", "2.1019 2.1019 0.0000"], "supercell_matrix": [[1, 4, 5], [-1, -2, 3], [3, -2, -1]], "nearest_image_Å": 12.6}, "run_times": ["a rough start in PBEsol or PBEsol+U, an HSE06 relaxation, and the couplings in HSE06 and then in the three other methods, in VASP (160 atoms): 6,083 s on 16 vCPUs (Intel Xeon)."]}